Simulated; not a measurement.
{"formula": "NH4SnBr3", "space_group": "P2_1", "property": "Mössbauer parameters", "of": {"nucleus": "119Sn"}, "method": {"name": "r²SCAN+rVV10", "program": "dft", "known_error": "In our tests its isomer shifts missed 27 measured ones by 0.12 mm/s on average, and its splittings were typically a quarter off, and too large for tin(II)."}, "notes": ["The parameters are for atoms at rest. Velocities are for the γ ray of 23.87 keV. The splitting has the sign of eQVzz, for the excited level's tabulated quadrupole moment Q of −132 mb (Stone, IAEA, INDC(NDS)-0833, 2021).", "The isomer shift is against CaSnO₃ or SnO₂, from the density at the nucleus by a straight line that is fitted to the measured shifts of 27 sites. How well it ranks similar crystals hasn't been tested.", "Spin–orbit coupling is left out, which can move the gradients at and beside Sn. In our tests it moved some heavy elements' by next to nothing, and Bi's in Bi₂Se₃ by over half.", "The remaining notes are on the crystal's structure and ground state.", "The gap in r²SCAN+rVV10 is typically 20 to 30% too narrow, by our tests.", "With spin–orbit coupling a gap in r²SCAN+rVV10 is usually too narrow, so it needn't be nearer the real one than the gap without."], "values": {"sites": {"Sn": {"isomer_shift_mm_per_s": 4.16, "quadrupole_splitting_mm_per_s": 0.33, "Vzz_1e21_V_per_m2": -3.92, "asymmetry": 0.39, "Vzz_axis": "at 14° to its shortest bond (to Br)"}}}, "structure": {"cell": {"a": 4.352, "b": 11.099, "c": 7.379, "beta": 106.75}, "sites": [["N", "2a", 0.2365, 0, 0.4948], ["H", "2a", 0.0343, 0.0228, 0.3887], ["H", "2a", 0.1702, 0.9707, 0.6105], ["H", "2a", 0.3636, 0.934, 0.4495], ["H", "2a", 0.3742, 0.0758, 0.5337], ["Sn", "2a", 0.0275, 0.7372, 0.0234], ["Br", "2a", 0.0875, 0.4963, 0.1414], ["Br", "2a", 0.3621, 0.2903, 0.6891], ["Br", "2a", 0.3651, 0.6838, 0.7493]], "relaxed_in": "r²SCAN+rVV10", "starting_structure": "a calculated one from the Alexandria database"}, "ground_state": {"method": "r²SCAN+rVV10", "program": "dft", "energy_above_hull_meV_per_atom": 8, "magnetic_order": "none"}, "notes_on_the_results": {"notes": ["By Löwdin's projections, Sn's valence shell holds 1.96 s and 1.46 p electrons, of which the p orbital along the axis of Vzz holds 0.51 electrons, and the two across it 0.48 each on average. These counts move charge from anions to cations, so they compare only between sites with like neighbours, and to about 0.03 electron. In our tests an imbalance of under 0.2 electron followed the gradient poorly. In a few test crystals an s electron was worth about +3.6 mm/s of shift, and a p electron −0.4.", "The remaining notes are on the crystal's structure and ground state.", "The crystal's relaxation began in space group P1 with 18 atoms in the primitive cell, and ended within 0.03 Å of the higher symmetry of space group P2_1."]}, "run_times": {"this_property": ["r²SCAN+rVV10 single point with electric field gradients (18 atoms, 135 k-points): 27 s on 16 vCPUs (Intel Xeon).", "r²SCAN+rVV10 single point (18 atoms, 135 k-points): 34 s on 16 vCPUs (Intel Xeon).", "Together these used 16 vCPU-minutes."]}}